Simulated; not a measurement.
{"material": "amorphous Ti₃₉Al₃₀W₂₅Ta₆", "family": "amorphous metals", "design": {"base": "Ti", "second": "Ta", "second_percent": 6, "third": "W", "third_percent": 25, "fourth": "Al", "fourth_percent": 30}, "nominal_atomic_percent": {"Al": 30.0, "Ta": 6.0, "Ti": 39.0, "W": 25.0}, "method": "One cell of this glass, which learned potentials quenched from the melt and DFT then relaxed. One cell's values scatter about the glass's. So fast a quench leaves more disorder than a real glass has, and the composition may really crystallise or unmix. VASP then calculated the cells in r²SCAN at one k-point, without spin. A cell counts as relaxed if no force is over 0.15 eV/Å. A learned potential proposes how the ions follow a strain, and directions in which it slides are pinned. That can leave one cell's modulus a fifth too high. The moduli are Voigt's averages, an upper bound. Neighbours are counted within the mean of their solid-angle shells, and their means are over the atoms. The mean bond length is over all those pairs. The check against measurements used each kind of bond's median instead, and not this mean. The formation energy is from the elements' crystals and molecules, whose runs had their own cutoff and k-meshes, with no correction.", "check_against_measurements": {"summary": "Against measurements on amorphous metals, this method's mean error, and its root-mean-square error in a change, were: density 3% high and 9% (31 cases); Young's modulus 9% low and 17% (58 cases, and 2 with no value). Over amorphous materials of all sorts, they were 1% high and 2% for 50 bond lengths, and 1% high and 13% for 53 coordination numbers. No formation energy or thermal conductivity was compared. Magnetisations were compared almost only for alloys rich in Fe, Co and Ni. The spins start parallel, so a dilute alloy can keep a moment here and really be no ferromagnet, as Co₄₅Y₅₅ did, with 0.12 T.", "properties": {"density": {"bar": "missed, with an error in a change of 9%, against a bar of 5.5% and 80% for predicting no change", "least_change_taken_as_resolved": "10%"}, "Young's modulus": {"bar": "missed, with an error in a change of 17% (20% among films), against a bar of 11% and 81% for predicting no change", "least_change_taken_as_resolved": "22%"}}}, "atoms_in_the_cell": {"Al": 30, "Ta": 6, "Ti": 39, "W": 25}, "density_g_per_cm3": 8.401, "youngs_modulus_gpa": null, "mean_coordination": 12.14, "mean_bond_length_angstrom": 2.885, "formation_energy_ev_per_atom": -0.036, "bulk_modulus_gpa": null, "shear_modulus_gpa": null, "failures": [], "structure_from_the_learned_potential": {"cubic_cell_side_angstrom": 11.827, "positions_angstrom": {"Al": [[6.528, 8.162, 8.854], [6.732, 0.648, 9.673], [9.436, 5.556, 0.94], [9.67, 0.046, 1.099], [4.284, 1.137, 8.902], [10.998, 7.941, 9.671], [1.843, 7.664, 5.548], [0.447, 11.011, 3.938], [11.669, 1.918, 4.658], [6.069, 8.529, 11.434], [7.842, 10.098, 9.976], [4.525, 11.493, 2.156], [2.684, 0.143, 10.856], [6.794, 0.564, 5.362], [10.935, 2.792, 10.021], [2.436, 6.454, 3.146], [11.008, 7.88, 0.577], [1.699, 7.926, 1.097], [9.32, 2.77, 5.972], [0.002, 5.894, 4.534], [1.068, 4.32, 9.022], [8.659, 11.826, 7.566], [8.247, 2.478, 8.62], [5.122, 6.011, 8.223], [4.237, 2.772, 4.697], [7.502, 8.412, 3.639], [11.563, 10.966, 8.817], [2.114, 2.296, 5.959], [5.869, 2.405, 7.057], [8.779, 1.735, 2.904]], "Ta": [[5.318, 10.017, 4.76], [6.842, 6.532, 1.466], [11.625, 6.53, 7.453], [10.155, 2.872, 0.776], [9.397, 0.589, 10.194], [1.201, 9.522, 10.703]], "Ti": [[7.295, 4.685, 7.382], [8.294, 4.355, 10.732], [9.947, 9.893, 3.256], [3.964, 0.428, 6.307], [6.77, 11.217, 0.35], [5.526, 9.078, 2.09], [9.721, 6.883, 3.075], [0.161, 0.751, 11.359], [7.077, 3.228, 4.607], [0.14, 3.896, 6.396], [3.627, 9.785, 0.243], [4.2, 8.349, 6.949], [5.147, 5.228, 5.738], [8.608, 7.453, 10.87], [7.446, 11.153, 3.037], [9.275, 9.072, 7.932], [3.095, 2.769, 10.633], [2.572, 4.996, 5.472], [0.521, 10.469, 1.353], [3.82, 7.931, 9.778], [1.478, 3.566, 3.288], [11.421, 9.459, 5.91], [0.151, 5.608, 1.769], [9.429, 5.385, 5.758], [0.903, 11.808, 6.503], [9.771, 0.19, 5.097], [6.092, 10.566, 7.525], [10.057, 4.329, 8.159], [0.848, 3.643, 11.797], [2.728, 10.741, 8.385], [2.609, 0.659, 3.799], [4.176, 6.885, 0.869], [2.899, 9.266, 3.041], [4.828, 4.764, 2.963], [1.316, 6.574, 10.59], [8.46, 9.144, 1.122], [5.831, 1.923, 2.456], [6.914, 7.54, 6.244], [5.789, 3.404, 9.683]], "W": [[2.787, 4.7, 1.072], [8.139, 10.108, 5.603], [10.151, 4.004, 3.369], [7.649, 3.987, 2.067], [10.768, 5.392, 10.562], [0.226, 1.334, 2.151], [6.188, 6.027, 10.614], [5.399, 3.984, 0.438], [8.821, 6.582, 8.337], [4.96, 10.494, 9.952], [9.522, 7.864, 5.502], [1.326, 8.645, 8.041], [2.875, 1.968, 1.418], [10.316, 10.088, 11.062], [4.883, 7.373, 4.088], [3.563, 5.25, 10.273], [3.485, 3.619, 7.801], [7.339, 5.787, 4.143], [0.272, 8.34, 3.351], [2.545, 6.208, 7.839], [7.616, 1.966, 0.151], [10.911, 1.582, 7.713], [2.645, 10.171, 5.481], [5.017, 1.201, 11.598], [1.59, 1.596, 8.58]]}}, "structure_relaxed_by_dft": {"cubic_cell_side_angstrom": 11.822, "positions_angstrom": {"Al": [[6.534, 8.174, 8.873], [6.722, 0.637, 9.668], [9.538, 5.491, 0.915], [9.535, 0.015, 1.086], [4.299, 1.111, 8.744], [10.942, 7.921, 9.791], [1.317, 7.761, 5.695], [0.386, 10.99, 4.03], [11.722, 2.02, 4.756], [6.064, 8.562, 11.449], [7.859, 10.12, 10.028], [4.518, 11.513, 2.474], [2.61, 0.181, 10.679], [6.804, 0.447, 5.516], [11.268, 2.653, 9.915], [2.535, 6.485, 3.171], [11.018, 7.921, 0.646], [1.791, 8.004, 1.14], [9.442, 2.918, 5.759], [0.024, 5.768, 4.53], [1.181, 4.384, 9.182], [8.84, 11.47, 7.637], [8.083, 2.189, 8.032], [5.112, 6.045, 8.122], [4.206, 2.686, 4.28], [7.608, 8.363, 3.637], [11.659, 11.142, 8.893], [2.32, 2.421, 5.885], [5.645, 2.469, 6.84], [8.778, 1.75, 2.855]], "Ta": [[5.425, 9.801, 4.822], [6.918, 6.536, 1.418], [11.52, 6.403, 7.693], [10.095, 2.778, 0.618], [9.387, 0.722, 10.159], [1.219, 9.536, 10.721]], "Ti": [[7.28, 4.645, 7.212], [8.266, 4.301, 10.678], [9.927, 9.956, 3.333], [4.028, 0.374, 6.019], [6.704, 11.231, 0.391], [5.518, 9.111, 2.101], [9.798, 6.873, 3.08], [0.142, 0.689, 11.559], [7.043, 3.102, 4.568], [0.337, 3.887, 6.598], [3.578, 10.023, 0.388], [3.992, 8.168, 6.583], [5.161, 5.091, 5.66], [8.604, 7.43, 10.928], [7.439, 11.115, 3.105], [9.147, 8.814, 8.033], [3.153, 2.806, 10.565], [2.61, 5.189, 5.544], [0.369, 10.451, 1.441], [3.827, 7.972, 9.728], [1.563, 3.635, 3.264], [11.082, 9.94, 6.161], [0.246, 5.703, 1.794], [9.445, 5.471, 5.825], [0.954, 0.215, 6.525], [9.639, 0.324, 5.047], [5.986, 10.481, 7.542], [9.972, 4.087, 8.18], [0.842, 3.497, 0.219], [2.81, 10.682, 8.268], [2.337, 0.814, 3.661], [4.245, 6.883, 0.858], [2.92, 9.237, 3.371], [4.881, 4.765, 2.842], [1.307, 6.642, 10.608], [8.51, 9.203, 1.156], [5.884, 1.931, 2.283], [7.0, 7.44, 6.274], [5.85, 3.358, 9.55]], "W": [[2.744, 4.821, 0.968], [8.138, 9.967, 5.667], [10.247, 3.982, 3.25], [7.69, 4.021, 2.05], [10.782, 5.316, 10.489], [11.687, 1.278, 2.329], [6.193, 6.081, 10.57], [5.459, 4.034, 0.317], [8.718, 6.409, 8.498], [4.912, 10.518, 10.026], [9.932, 7.838, 5.572], [1.145, 8.686, 8.133], [3.171, 2.16, 1.469], [10.359, 10.111, 11.1], [5.104, 7.213, 3.941], [3.676, 5.286, 10.229], [3.457, 3.681, 7.899], [7.367, 5.71, 4.165], [0.265, 8.311, 3.342], [2.433, 6.359, 7.878], [7.546, 1.976, 0.12], [10.733, 1.488, 7.533], [2.386, 10.173, 5.696], [4.945, 1.161, 11.553], [1.682, 1.69, 8.531]]}}, "notes_on_the_results": {"why_null": "Values of youngs_modulus_gpa, bulk_modulus_gpa and shear_modulus_gpa that aren't known to be sound are left out."}, "run_times": ["melt and quench on the learned potential PET-MAD-S 1.6, 6 runs (100 atoms): 3,470 to 8,912 s each on 4 vCPUs (Intel Xeon).", "r²SCAN relaxation in VASP, 6 runs (100 atoms): 1,251 to 2,170 s each on 16 vCPUs (AMD EPYC, Intel Xeon).", "r²SCAN elastic constants in VASP, 6 runs (100 atoms): 1,083 to 2,262 s each on 16 vCPUs (AMD EPYC, Intel Xeon)."]}